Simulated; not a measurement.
{"formula": "Ba3MgTa2O9", "space_group": "P-3m1", "property": "infrared spectrum", "method": {"name": "r²SCAN, from the harmonic vibrations at Γ and the Born charges", "program": "dft", "known_error": "In our tests of r²SCAN on 200 measured infrared and Raman lines of 41 crystals, half of the frequencies were within 1.6% and nine in ten within 7%, soft ones worst, but no intensity was compared with a measurement."}, "notes": ["By symmetry, the optical modes are 4A1g + 5Eg, seen in Raman spectra alone; 7A2u + 9Eu, seen in infrared spectra alone; and 2A1u + A2g, seen in neither.", "The lines are at their harmonic, transverse frequencies. Stability away from Γ wasn't calculated. Intensities are areas, averaged over directions and for a mole of the formula as it's written. A relative one has the largest as 100, and is null where symmetry forbids the line. Brackets give the direction of the field that is absorbed. Only the main shares of the kinetic energy are given. A line with no motion named may still stretch bonds.", "The values leave out spin–orbit coupling.", "The remaining notes are on the crystal's structure and ground state.", "In a wide-gap oxide of Ti, V, Nb, Ta, Mo or W, the gap in r²SCAN is typically 0 to 15% below the measured edge of absorption, by our tests."], "structure": {"cell": {"a": 5.781, "c": 7.103}, "sites": [["Ba", "1a", 0, 0, 0], ["Ba", "2d", "1/3", "2/3", 0.3363], ["Mg", "1b", 0, 0, 0.5], ["Ta", "2d", "1/3", "2/3", 0.823], ["O", "3e", 0.5, 0, 0], ["O", "6i", 0.1719, 0.8281, 0.6752]], "relaxed_in": "r²SCAN", "starting_structure": "a measured one from the Crystallography Open Database"}, "values": {"infrared_active_lines": 16, "strongest_line_cm-1": 212, "its_intensity_km_per_mol": 6434, "total_intensity_km_per_mol": 15901, "highest_polar_longitudinal_frequency_cm-1": 813, "lines": [{"frequency_cm-1": 100, "symmetry": "A2u (∥ c)", "relative_intensity": 0, "raman_active": false, "kinetic_energy": "Ba 92%"}, {"frequency_cm-1": 100, "symmetry": "Eg", "relative_intensity": null, "raman_active": true, "kinetic_energy": "Ba 84%"}, {"frequency_cm-1": 103, "symmetry": "A1g", "relative_intensity": null, "raman_active": true, "kinetic_energy": "Ba 87%"}, {"frequency_cm-1": 111, "symmetry": "Eu (⊥ c)", "relative_intensity": 0, "raman_active": false, "kinetic_energy": "Ba 91%"}, {"frequency_cm-1": 133, "symmetry": "A2u (∥ c)", "relative_intensity": 7, "raman_active": false, "kinetic_energy": "Ba 59%, Ta 23%, O 17%"}, {"frequency_cm-1": 134, "symmetry": "Eu (⊥ c)", "relative_intensity": 12, "raman_active": false, "kinetic_energy": "Ba 62%, Ta 23%"}, {"frequency_cm-1": 156, "symmetry": "Eg", "relative_intensity": null, "raman_active": true, "kinetic_energy": "Ta 45%, O 40%"}, {"frequency_cm-1": 170, "symmetry": "A1u", "relative_intensity": null, "raman_active": false, "kinetic_energy": "O 100%"}, {"frequency_cm-1": 174, "symmetry": "Eu (⊥ c)", "relative_intensity": 0, "raman_active": false, "kinetic_energy": "O 95%"}, {"frequency_cm-1": 183, "symmetry": "A2g", "relative_intensity": null, "raman_active": false, "kinetic_energy": "O 100%"}, {"frequency_cm-1": 210, "symmetry": "A1g", "relative_intensity": null, "raman_active": true, "kinetic_energy": "Ta 79%"}, {"frequency_cm-1": 212, "symmetry": "Eu (⊥ c)", "relative_intensity": 100, "raman_active": false, "kinetic_energy": "O 75%, Ta 24%", "motion": "stretches Ta–O"}, {"frequency_cm-1": 260, "symmetry": "Eg", "relative_intensity": null, "raman_active": true, "kinetic_energy": "O 64%, Ta 35%"}, {"frequency_cm-1": 265, "symmetry": "A1u", "relative_intensity": null, "raman_active": false, "kinetic_energy": "O 100%"}, {"frequency_cm-1": 266, "symmetry": "Eu (⊥ c)", "relative_intensity": 9, "raman_active": false, "kinetic_energy": "O 97%"}, {"frequency_cm-1": 270, "symmetry": "A2u (∥ c)", "relative_intensity": 50, "raman_active": false, "kinetic_energy": "O 64%, Ta 19%"}, {"frequency_cm-1": 312, "symmetry": "A2u (∥ c)", "relative_intensity": 0, "raman_active": false, "kinetic_energy": "Mg 75%"}, {"frequency_cm-1": 313, "symmetry": "Eu (⊥ c)", "relative_intensity": 10, "raman_active": false, "kinetic_energy": "Mg 90%"}, {"frequency_cm-1": 382, "symmetry": "Eg", "relative_intensity": null, "raman_active": true, "kinetic_energy": "O 97%"}, {"frequency_cm-1": 410, "symmetry": "Eu (⊥ c)", "relative_intensity": 0, "raman_active": false, "kinetic_energy": "O 99%"}, {"frequency_cm-1": 430, "symmetry": "A1g", "relative_intensity": null, "raman_active": true, "kinetic_energy": "O 94%"}, {"frequency_cm-1": 434, "symmetry": "A2u (∥ c)", "relative_intensity": 1, "raman_active": false, "kinetic_energy": "O 96%"}, {"frequency_cm-1": 512, "symmetry": "Eu (⊥ c)", "relative_intensity": 16, "raman_active": false, "kinetic_energy": "O 100%", "motion": "stretches Ta–O"}, {"frequency_cm-1": 572, "symmetry": "A2u (∥ c)", "relative_intensity": 18, "raman_active": false, "kinetic_energy": "O 96%", "motion": "stretches Ta–O"}, {"frequency_cm-1": 575, "symmetry": "Eg", "relative_intensity": null, "raman_active": true, "kinetic_energy": "O 96%", "motion": "stretches Ta–O"}, {"frequency_cm-1": 627, "symmetry": "Eu (⊥ c)", "relative_intensity": 20, "raman_active": false, "kinetic_energy": "O 97%", "motion": "stretches Ta–O"}, {"frequency_cm-1": 790, "symmetry": "A1g", "relative_intensity": null, "raman_active": true, "kinetic_energy": "O 97%", "motion": "stretches Ta–O"}, {"frequency_cm-1": 812, "symmetry": "A2u (∥ c)", "relative_intensity": 0, "raman_active": false, "kinetic_energy": "O 99%", "motion": "stretches Ta–O"}]}, "ground_state": {"method": "r²SCAN", "program": "dft", "energy_above_hull_meV_per_atom": 0, "magnetic_order": "none"}, "notes_on_the_results": {"notes": ["The Born charges, as means over directions and each element's atoms, are 2.76 for Ba, 2.75 for Mg, 6.33 for Ta and −2.63 for O."]}, "run_times": {"this_property": ["r²SCAN DFPT Γ-point phonons, permittivity and Born charges with their ground state (15 atoms, 4×4×4 k-mesh, 4×4×4 k-mesh for the density and further k-points of its own for the field's response): 30 s on 16 vCPUs (AMD EPYC)."]}}